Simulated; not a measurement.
{"subject": "A step of wet etching: the Si–N bond of Si(OH)₃–NHSiH₃, attacked in water by F⁻, with 4 further water molecules", "context": "The cluster is a free molecule that stands for one site of silicon nitride, with no lattice to hold it. The etchant is met in ammonium fluoride and buffered HF. Clusters and etchants are crossed systematically, so this needn't be a workable etch, and one step's rate isn't a film's etch rate.", "cluster_smiles": "O[Si:1](O)(O)[NH:2][SiH3]", "etchant_smiles": "[F-:3]", "numbered_atoms": "1 is the centre, 2 leaves it, and 3 or an atom like it attacks. Protons on N, O, S and halogens are free to move, so the names are of the starting forms.", "total_charge": -1, "method": {"search": "A learned potential (OrbMol-v2), with a correction for the solvent that we fitted to DFT, searched at random for the complexes, intermediates and saddles, with protons passing directly or by way of the other molecules. It kept only paths on which the named etchant breaks the named bond, though a water may bind the centre too, and which leave the cluster's other bonds whole. So an attack by another of the molecules, on another bond or on a capping group may be faster. Most of that search ran on a quicker network that we taught to copy the potential, which then refined the lowest. All structures are closed shells, so no path by way of radicals, or of the solid's own electrons and holes, was searched.", "structures_and_vibrations": "B3LYP-D4 in PySCF, in a C-PCM continuum of water with SMD's radii (but at least 2 Å for metals), then converged the lowest candidates, followed each saddle downhill to both its ends by relaxations in short steps, and gave the vibrations, by differences of its forces. Its basis is def2-SVP on H to F, and def2-TZVP on heavier atoms without the main groups' f functions, with diffuse functions on N, chalcogens and halogens. Every structure, vibration and energy here is from DFT or beyond. ", "energies": "Final energies are single points by PySCF, in the def2-TZVPD basis with density fitting, in SMD's continuum of water at 25 °C, with SMD18's radii for Br and I and at least 2 Å for each metal. Elements past Kr have def2's scalar-relativistic core potentials, and there is no other relativity, no spin–orbit coupling and no counterpoise correction. The second continuum is C-PCM, with 1.2 times the van der Waals radii (1.32 Å for H, and at least 2.4 Å for metals) and no surface tensions. The values in a vacuum are on the same structures. There most ions with two or more negative charges don't bind their last electrons, which only the basis holds in. CCSD(T) is a composite estimate of its basis limit in a vacuum, with ωB97M-V's solvation energy added: Hartree–Fock in quadruple zeta, MP2's correlation extrapolated from triple and quadruple zeta (both by PySCF), and Psi4's DLPNO-CCSD(T) less its local MP2 in triple zeta, with its normal cut-offs, but for a tight one on pairs and looser ones on triples. The bases are jun-cc-pV(n+d)Z for H, B to F and Al to Cl, cc-pwCVnZ for the d block, and aug-cc-pwCVnZ less its highest diffuse shell for the heavier p block, with core potentials from Cu on. The d block's outer cores and the heavier p block's d shells are correlated, and other cores are frozen. On 14 small reactions of ours, the local approximation was 0.014 eV (0.6% of their mean size) from canonical CCSD(T) on average, and at most 0.04 eV (3%), and bound every complex a little too weakly.", "charges_and_bond_orders": "Charges, Wiberg's bond orders (both in intrinsic atomic orbitals) and frontier levels are ωB97M-V's in SMD. Atoms are numbered by their lines in that point's own structure, and angles are in degrees.", "free_energies": "A free energy adds to each method's energy the zero-point and thermal terms of a rigid rotor and harmonic oscillator, with Grimme's free-rotor entropy for soft modes, at 1 mol/L. Each state is the lowest arrangement that was found for it, with no symmetry number or entropy of conformers, so values are for one bond. Changes of conformer and of hydrogen bonds, the moves of protons away from an intermediate's centre or within the reactants' and products' complexes, and a metal's uptake of water are all taken to be fast.", "barriers_and_rates": "The barrier is the largest rise in free energy along the path, from the separate reactants, their complex, or any intermediate that is reached before that rise's top. B3LYP-D4, with estimated thermal terms, judges which minima off the path are so reached. But where such a minimum seemed deep enough to raise the barrier, and its way in lay within about 30 kJ/mol of that top, ωB97M-V at 25 °C settles it for all methods. Every method's barrier is along the path that is lowest by ωB97M-V, which needn't be its own lowest. Rates are Eyring's, with no tunnelling or recrossing. The continuum is that of pure water at 25 °C at every temperature, which is a rough stand-in for a hot or concentrated bath, and its own entropy is counted in the energy. Bringing molecules together costs a gas's entropy here, so a barrier from the separate reactants probably grows too fast with temperature, by roughly 15 kJ/mol in 100 K, and these rates give no reliable activation energy."}, "known_errors": "These calculations missed their check against measurements, in every method. On 31 measured rates of molecules in water, ωB97M-V's barriers are 13 kJ/mol (17%) off on average, which is over a hundredfold in rate. It orders 49 of 53 clearly different pairs of molecules' rates rightly, but its differences are about as far off as the measured ones are large. Against 19 etch rates of Si, Ge and their compounds, each taken as one site's barrier, it's 27 kJ/mol (30%) off, and orders only 16 of 21 clear pairs rightly, so it doesn't predict selectivities. Its 22 activation energies are 30 kJ/mol (51%) too low on average. No molecule tested an oxidation, fluoride's attack on Si, or any bond of Si or Ge but Si–O, and nothing tested HfO₂, ZrO₂, a low-k film or any III–V compound but AlN. For Si–N bonds, ωB97M-V's barriers are 38 kJ/mol (40%) too low on average against six etch rates of silicon nitride, and they wrongly make it faster than silica in dilute HF. In our own tests, three new searches in place of the one, with an earlier and less thorough way of following them up, moved 102 barriers by 4 kJ/mol (6%) on average, 13 of them by over 10, and by at most 26. Converging and vibrating the structures again in a triple-zeta basis on every atom moved 21 smaller cases' barriers by 1.2 kJ/mol (1.4%) on average, and by at most 4. The forces leave out the grid's response. Adding it, on a finer grid, moved 34 structures' free energies by 0.3 kJ/mol on average (0.4% of a typical barrier), and by at most 3.", "separate_reactants": {"about": "The zero of every level is the cluster alone at 1 mol/L, and the etchant together with its waters at 1 mol/L, each in the continuum. The etchant's waters are arranged as in a further search, for forms with fewer hydrogen bonds, whose softer vibrations lower the free energy. ", "cluster": {"centre": "Si2", "centre's_charge": 1.91, "centre's_neighbours": [{"atoms": "Si2–N5", "group": "NH(Si), which leaves", "length_ang": 1.702, "bond_order": 0.78, "charge": -1.22, "hydrogen_bonds_accepted": 0}, {"atoms": "Si2–O1", "group": "OH", "length_ang": 1.643, "bond_order": 0.74, "charge": -0.91, "hydrogen_bonds_accepted": 0, "angle_from_the_leaving_atom": 114}, {"atoms": "Si2–O3", "group": "OH", "length_ang": 1.643, "bond_order": 0.74, "charge": -0.91, "hydrogen_bonds_accepted": 0, "angle_from_the_leaving_atom": 103}, {"atoms": "Si2–O4", "group": "OH", "length_ang": 1.643, "bond_order": 0.74, "charge": -0.91, "hydrogen_bonds_accepted": 0, "angle_from_the_leaving_atom": 115}], "highest_filled_eV": -9.897, "lowest_empty_eV": 0.642}, "etchant_with_its_waters": {"molecules": "F⁻ + 4 H₂O", "highest_filled_eV": -11.175, "imaginary_modes_counted_as_real_per_cm": ["52i", "10i"]}}, "mechanism": "associative: the centre takes a new group, and the bond breaks afterwards", "lowest_path_found": [{"point": "the reactants' complex", "molecules": "Si₂H₇NO₃ + F⁻ + 4 H₂O", "free_energy_at_25_C_kJ_per_mol": {"ωB97M-V": 29.7, "PBE0-D3(BJ)": 24.0, "r²SCAN-D4": 17.7, "LC-ωPBE-D3(BJ)": 36.6, "ωB97M-V in C-PCM": 17.7}, "energy_without_thermal_terms_by_ωB97M-V_kJ_per_mol": -62.2, "centre": "Si2", "centre's_charge": 1.88, "centre's_neighbours": [{"atoms": "Si2–N5", "group": "NH(Si), which leaves", "length_ang": 1.71, "bond_order": 0.77, "charge": -1.21, "hydrogen_bonds_accepted": 0}, {"atoms": "Si2–O1", "group": "OH", "length_ang": 1.651, "bond_order": 0.73, "charge": -0.92, "hydrogen_bonds_accepted": 1, "angle_from_the_leaving_atom": 112}, {"atoms": "Si2–O3", "group": "OH", "length_ang": 1.644, "bond_order": 0.75, "charge": -0.94, "hydrogen_bonds_accepted": 0, "angle_from_the_leaving_atom": 110}, {"atoms": "Si2–O4", "group": "OH", "length_ang": 1.634, "bond_order": 0.77, "charge": -0.96, "hydrogen_bonds_accepted": 0, "angle_from_the_leaving_atom": 106}]}, {"point": "saddle 1", "what": "Between the two ends of its descents, Si2–F7 forms.", "unstable_mode_per_cm": "136i", "that_mode_mostly_changes": ["Si2–F7"], "free_energy_at_25_C_kJ_per_mol": {"ωB97M-V": 53.5, "PBE0-D3(BJ)": 60.8, "r²SCAN-D4": 49.5, "LC-ωPBE-D3(BJ)": 65.4, "ωB97M-V in C-PCM": 49.9}, "energy_without_thermal_terms_by_ωB97M-V_kJ_per_mol": -38.7, "centre": "Si2", "centre's_charge": 1.85, "centre's_neighbours": [{"atoms": "Si2–N5", "group": "NH(Si), which leaves", "length_ang": 1.718, "bond_order": 0.77, "charge": -1.19, "hydrogen_bonds_accepted": 0}, {"atoms": "Si2–O1", "group": "OH", "length_ang": 1.674, "bond_order": 0.69, "charge": -0.89, "hydrogen_bonds_accepted": 1, "angle_from_the_leaving_atom": 118}, {"atoms": "Si2–O3", "group": "OH", "length_ang": 1.663, "bond_order": 0.71, "charge": -0.9, "hydrogen_bonds_accepted": 1, "angle_from_the_leaving_atom": 119}, {"atoms": "Si2–O4", "group": "OH", "length_ang": 1.689, "bond_order": 0.66, "charge": -0.94, "hydrogen_bonds_accepted": 0, "angle_from_the_leaving_atom": 102}, {"atoms": "Si2–F7", "group": "F", "length_ang": 2.169, "bond_order": 0.22, "charge": -0.65, "hydrogen_bonds_accepted": 2, "angle_from_the_leaving_atom": 80}]}, {"point": "intermediate 1", "what": "an adduct", "molecules": "Si₂H₇NO₃F⁻ + 4 H₂O", "free_energy_at_25_C_kJ_per_mol": {"ωB97M-V": 41.9, "PBE0-D3(BJ)": 45.9, "r²SCAN-D4": 37.6, "LC-ωPBE-D3(BJ)": 52.1, "ωB97M-V in C-PCM": 30.3}, "energy_without_thermal_terms_by_ωB97M-V_kJ_per_mol": -54.3, "centre": "Si2", "centre's_charge": 1.86, "centre's_neighbours": [{"atoms": "Si2–N5", "group": "NH(Si), which leaves", "length_ang": 1.736, "bond_order": 0.75, "charge": -1.19, "hydrogen_bonds_accepted": 0}, {"atoms": "Si2–O1", "group": "OH", "length_ang": 1.704, "bond_order": 0.64, "charge": -0.86, "hydrogen_bonds_accepted": 2, "angle_from_the_leaving_atom": 120}, {"atoms": "Si2–O3", "group": "OH", "length_ang": 1.703, "bond_order": 0.66, "charge": -0.89, "hydrogen_bonds_accepted": 1, "angle_from_the_leaving_atom": 122}, {"atoms": "Si2–O4", "group": "OH", "length_ang": 1.757, "bond_order": 0.54, "charge": -0.89, "hydrogen_bonds_accepted": 1, "angle_from_the_leaving_atom": 93}, {"atoms": "Si2–F7", "group": "F", "length_ang": 1.757, "bond_order": 0.46, "charge": -0.67, "hydrogen_bonds_accepted": 0, "angle_from_the_leaving_atom": 90}]}, {"point": "saddle 2", "what": "Between the two ends of its descents, H20 moves from O8 to N5.", "unstable_mode_per_cm": "1028i", "that_mode_mostly_changes": ["O8–H20", "N5–H20"], "free_energy_at_25_C_kJ_per_mol": {"ωB97M-V": 76.2, "PBE0-D3(BJ)": 70.4, "r²SCAN-D4": 57.6, "LC-ωPBE-D3(BJ)": 80.4, "ωB97M-V in C-PCM": 67.7}, "energy_without_thermal_terms_by_ωB97M-V_kJ_per_mol": -15.1, "centre": "Si2", "centre's_charge": 1.87, "centre's_neighbours": [{"atoms": "Si2–N5", "group": "NH₂(Si), which leaves", "length_ang": 1.904, "bond_order": 0.5, "charge": -1.05, "hydrogen_bonds_accepted": 0}, {"atoms": "Si2–O1", "group": "OH", "length_ang": 1.681, "bond_order": 0.7, "charge": -0.92, "hydrogen_bonds_accepted": 0, "angle_from_the_leaving_atom": 89}, {"atoms": "Si2–O3", "group": "OH", "length_ang": 1.671, "bond_order": 0.7, "charge": -0.91, "hydrogen_bonds_accepted": 1, "angle_from_the_leaving_atom": 95}, {"atoms": "Si2–O4", "group": "OH", "length_ang": 1.693, "bond_order": 0.66, "charge": -0.89, "hydrogen_bonds_accepted": 1, "angle_from_the_leaving_atom": 87}, {"atoms": "Si2–F7", "group": "F", "length_ang": 1.736, "bond_order": 0.48, "charge": -0.66, "hydrogen_bonds_accepted": 0, "angle_from_the_leaving_atom": 176}], "other_changing_bonds": [{"atoms": "N5–H20", "length_ang": 1.261, "bond_order": 0.47}, {"atoms": "O8–H20", "length_ang": 1.267, "bond_order": 0.39}]}, {"point": "intermediate 2", "what": "an adduct", "molecules": "Si₂H₈NO₃F + OH⁻ + 3 H₂O", "free_energy_at_25_C_kJ_per_mol": {"ωB97M-V": 65.7, "PBE0-D3(BJ)": 63.2, "r²SCAN-D4": 53.1, "LC-ωPBE-D3(BJ)": 70.4, "ωB97M-V in C-PCM": 59.0}, "energy_without_thermal_terms_by_ωB97M-V_kJ_per_mol": -26.2, "centre": "Si2", "centre's_charge": 1.89, "centre's_neighbours": [{"atoms": "Si2–N5", "group": "NH₂(Si), which leaves", "length_ang": 1.995, "bond_order": 0.4, "charge": -0.94, "hydrogen_bonds_accepted": 0}, {"atoms": "Si2–O1", "group": "OH", "length_ang": 1.679, "bond_order": 0.69, "charge": -0.92, "hydrogen_bonds_accepted": 0, "angle_from_the_leaving_atom": 84}, {"atoms": "Si2–O3", "group": "OH", "length_ang": 1.64, "bond_order": 0.78, "charge": -0.97, "hydrogen_bonds_accepted": 0, "angle_from_the_leaving_atom": 93}, {"atoms": "Si2–O4", "group": "OH", "length_ang": 1.684, "bond_order": 0.67, "charge": -0.89, "hydrogen_bonds_accepted": 1, "angle_from_the_leaving_atom": 86}, {"atoms": "Si2–F7", "group": "F", "length_ang": 1.713, "bond_order": 0.5, "charge": -0.65, "hydrogen_bonds_accepted": 0, "angle_from_the_leaving_atom": 174}]}, {"point": "saddle 3", "what": "Between the two ends of its descents, H12 moves from O1 to O10.", "unstable_mode_per_cm": "610i", "that_mode_mostly_changes": ["O10–H12", "O1–H12"], "free_energy_at_25_C_kJ_per_mol": {"ωB97M-V": 64.9, "PBE0-D3(BJ)": 62.4, "r²SCAN-D4": 50.1, "LC-ωPBE-D3(BJ)": 69.7, "ωB97M-V in C-PCM": 59.8}, "energy_without_thermal_terms_by_ωB97M-V_kJ_per_mol": -19.8, "note": "By ωB97M-V, with the thermal terms, it lies under a neighbouring minimum, and so is no barrier from that side.", "centre": "Si2", "centre's_charge": 1.88, "centre's_neighbours": [{"atoms": "Si2–N5", "group": "NH₂(Si), which leaves", "length_ang": 2.056, "bond_order": 0.35, "charge": -0.94, "hydrogen_bonds_accepted": 0}, {"atoms": "Si2–O1", "group": "OH", "length_ang": 1.624, "bond_order": 0.81, "charge": -0.99, "hydrogen_bonds_accepted": 1, "angle_from_the_leaving_atom": 90}, {"atoms": "Si2–O3", "group": "OH", "length_ang": 1.685, "bond_order": 0.67, "charge": -0.9, "hydrogen_bonds_accepted": 1, "angle_from_the_leaving_atom": 84}, {"atoms": "Si2–O4", "group": "OH", "length_ang": 1.676, "bond_order": 0.69, "charge": -0.91, "hydrogen_bonds_accepted": 0, "angle_from_the_leaving_atom": 84}, {"atoms": "Si2–F7", "group": "F", "length_ang": 1.711, "bond_order": 0.51, "charge": -0.65, "hydrogen_bonds_accepted": 0, "angle_from_the_leaving_atom": 173}], "other_changing_bonds": [{"atoms": "O1–H12", "length_ang": 1.156, "bond_order": 0.47}, {"atoms": "O10–H12", "length_ang": 1.272, "bond_order": 0.38}]}, {"point": "intermediate 3", "what": "an adduct", "molecules": "Si₂H₇NO₃F⁻ + 4 H₂O", "free_energy_at_25_C_kJ_per_mol": {"ωB97M-V": 50.0, "PBE0-D3(BJ)": 51.0, "r²SCAN-D4": 41.6, "LC-ωPBE-D3(BJ)": 54.8, "ωB97M-V in C-PCM": 50.0}, "energy_without_thermal_terms_by_ωB97M-V_kJ_per_mol": -34.1, "centre": "Si2", "centre's_charge": 1.86, "centre's_neighbours": [{"atoms": "Si2–N5", "group": "NH₂(Si), which leaves", "length_ang": 2.089, "bond_order": 0.33, "charge": -0.94, "hydrogen_bonds_accepted": 0}, {"atoms": "Si2–O1", "group": "OH", "length_ang": 1.692, "bond_order": 0.65, "charge": -0.89, "hydrogen_bonds_accepted": 1, "angle_from_the_leaving_atom": 83}, {"atoms": "Si2–O3", "group": "OH", "length_ang": 1.68, "bond_order": 0.69, "charge": -0.93, "hydrogen_bonds_accepted": 0, "angle_from_the_leaving_atom": 84}, {"atoms": "Si2–O4", "group": "O", "length_ang": 1.606, "bond_order": 0.88, "charge": -1.04, "hydrogen_bonds_accepted": 3, "angle_from_the_leaving_atom": 90}, {"atoms": "Si2–F7", "group": "F", "length_ang": 1.72, "bond_order": 0.5, "charge": -0.65, "hydrogen_bonds_accepted": 0, "angle_from_the_leaving_atom": 171}]}, {"point": "saddle 4", "what": "Between the two ends of its descents, Si2–N5 breaks.", "unstable_mode_per_cm": "180i", "that_mode_mostly_changes": ["Si2–N5"], "free_energy_at_25_C_kJ_per_mol": {"ωB97M-V": 46.3, "PBE0-D3(BJ)": 49.3, "r²SCAN-D4": 39.0, "LC-ωPBE-D3(BJ)": 54.9, "ωB97M-V in C-PCM": 45.2}, "energy_without_thermal_terms_by_ωB97M-V_kJ_per_mol": -30.8, "note": "By ωB97M-V, with the thermal terms, it lies under a neighbouring minimum, and so is no barrier from that side.", "centre": "Si2", "centre's_charge": 1.89, "centre's_neighbours": [{"atoms": "Si2–N5", "group": "NH₂(Si), which leaves", "length_ang": 2.37, "bond_order": 0.21, "charge": -0.97, "hydrogen_bonds_accepted": 0}, {"atoms": "Si2–O1", "group": "OH", "length_ang": 1.677, "bond_order": 0.67, "charge": -0.89, "hydrogen_bonds_accepted": 1, "angle_from_the_leaving_atom": 80}, {"atoms": "Si2–O3", "group": "OH", "length_ang": 1.667, "bond_order": 0.7, "charge": -0.92, "hydrogen_bonds_accepted": 0, "angle_from_the_leaving_atom": 80}, {"atoms": "Si2–O4", "group": "O", "length_ang": 1.592, "bond_order": 0.91, "charge": -1.04, "hydrogen_bonds_accepted": 3, "angle_from_the_leaving_atom": 86}, {"atoms": "Si2–F7", "group": "F", "length_ang": 1.686, "bond_order": 0.54, "charge": -0.64, "hydrogen_bonds_accepted": 0, "angle_from_the_leaving_atom": 172}], "other_imaginary_modes_counted_as_real_per_cm": ["36i"]}, {"point": "the products' complex", "molecules": "SiH₂O₃F⁻ + SiH₅N + 4 H₂O", "free_energy_at_25_C_kJ_per_mol": {"ωB97M-V": 7.3, "PBE0-D3(BJ)": 0.8, "r²SCAN-D4": -6.5, "LC-ωPBE-D3(BJ)": 14.7, "ωB97M-V in C-PCM": 0.1}, "energy_without_thermal_terms_by_ωB97M-V_kJ_per_mol": -71.0, "centre": "Si2", "centre's_charge": 1.92, "centre's_neighbours": [{"atoms": "Si2–N5", "group": "NH₂(Si), which leaves", "length_ang": 3.716, "bond_order": 0, "charge": -1.01, "hydrogen_bonds_accepted": 1}, {"atoms": "Si2–O1", "group": "OH", "length_ang": 1.636, "bond_order": 0.76, "charge": -0.95, "hydrogen_bonds_accepted": 0}, {"atoms": "Si2–O3", "group": "O", "length_ang": 1.585, "bond_order": 0.93, "charge": -1.05, "hydrogen_bonds_accepted": 3}, {"atoms": "Si2–O4", "group": "OH", "length_ang": 1.639, "bond_order": 0.75, "charge": -0.95, "hydrogen_bonds_accepted": 0}, {"atoms": "Si2–F7", "group": "F", "length_ang": 1.642, "bond_order": 0.57, "charge": -0.61, "hydrogen_bonds_accepted": 0}]}], "barrier": {"at_25_C_kJ_per_mol": {"ωB97M-V": 76.2, "PBE0-D3(BJ)": 70.4, "r²SCAN-D4": 57.6, "LC-ωPBE-D3(BJ)": 80.4, "ωB97M-V in C-PCM": 67.7}, "range_over_the_methods_kJ_per_mol": 22.8, "that_range_as_percent_of_ωB97M-V's_barrier": 30, "by_ωB97M-V_it_runs": "from the separate reactants to saddle 2", "its_parts_by_ωB97M-V_kJ_per_mol": {"energy_in_a_vacuum": -85.0, "the_continuum": 69.9, "zero_point_energy": 15.8, "thermal_enthalpy": -13.1, "minus_T_times_entropy": 88.7}, "the_same_rise_by_the_structures'_B3LYP-D4_kJ_per_mol": 85.4}, "rates": [{"celsius": 25, "barrier_by_ωB97M-V_kJ_per_mol": 76.2, "log10_of_the_rate_per_second_with_1_mol_per_L_of_etchant": {"ωB97M-V": -0.6, "PBE0-D3(BJ)": 0.5, "r²SCAN-D4": 2.7, "LC-ωPBE-D3(BJ)": -1.3, "ωB97M-V in C-PCM": 0.9}, "log10_of_the_dilute_rate_constant_from_the_separate_reactants_by_ωB97M-V_L_per_mol_s": -0.6}, {"celsius": 80, "barrier_by_ωB97M-V_kJ_per_mol": 91.2, "log10_of_the_rate_per_second_with_1_mol_per_L_of_etchant": {"ωB97M-V": -0.6, "PBE0-D3(BJ)": 0.2, "r²SCAN-D4": 2.1, "LC-ωPBE-D3(BJ)": -1.3, "ωB97M-V in C-PCM": 0.6}}], "another_path": {"mechanism": "associative: the centre takes a new group, and the bond breaks afterwards", "points": ["the reactants' complex", "saddle 1", "intermediate 1", {"point": "saddle 5", "what": "Between the two ends of its descents, H22 moves from O11 to N5 and H25 moves from O4 to O11.", "unstable_mode_per_cm": "1006i", "that_mode_mostly_changes": ["O11–H22", "N5–H22"], "free_energy_at_25_C_kJ_per_mol": {"ωB97M-V": 79.0, "PBE0-D3(BJ)": 73.0, "r²SCAN-D4": 63.1, "LC-ωPBE-D3(BJ)": 81.4, "ωB97M-V in C-PCM": 71.6}, "energy_without_thermal_terms_by_ωB97M-V_kJ_per_mol": 1.8, "centre": "Si2", "centre's_charge": 1.88, "centre's_neighbours": [{"atoms": "Si2–N5", "group": "NH₂(Si), which leaves", "length_ang": 1.914, "bond_order": 0.49, "charge": -1.06, "hydrogen_bonds_accepted": 0}, {"atoms": "Si2–O1", "group": "OH", "length_ang": 1.677, "bond_order": 0.69, "charge": -0.91, "hydrogen_bonds_accepted": 0, "angle_from_the_leaving_atom": 88}, {"atoms": "Si2–O3", "group": "OH", "length_ang": 1.681, "bond_order": 0.7, "charge": -0.93, "hydrogen_bonds_accepted": 0, "angle_from_the_leaving_atom": 89}, {"atoms": "Si2–O4", "group": "OH", "length_ang": 1.683, "bond_order": 0.66, "charge": -0.88, "hydrogen_bonds_accepted": 2, "angle_from_the_leaving_atom": 92}, {"atoms": "Si2–F7", "group": "F", "length_ang": 1.732, "bond_order": 0.49, "charge": -0.66, "hydrogen_bonds_accepted": 0, "angle_from_the_leaving_atom": 178}], "other_changing_bonds": [{"atoms": "N5–H22", "length_ang": 1.249, "bond_order": 0.47}, {"atoms": "O11–H22", "length_ang": 1.27, "bond_order": 0.38}]}, "intermediate 3", "saddle 4", "the products' complex"], "barrier_at_25_C_kJ_per_mol": {"ωB97M-V": 79.0, "PBE0-D3(BJ)": 73.0, "r²SCAN-D4": 63.1, "LC-ωPBE-D3(BJ)": 81.4, "ωB97M-V in C-PCM": 71.6}}, "net_reaction": {"about": "That bond's reaction with the neutral reagent, between separate molecules in the continuum with no explicit water, each at 1 mol/L but for water, which is pure. Against eight measured equilibria, ωB97M-V's net reactions are 28 kJ/mol (109%) too favourable for the four in which HF replaces a borate's OH, and 6 (47%) off on average for the rest. Against the NBS tables (Wagman et al., J. Phys. Chem. Ref. Data 11, Suppl. 2, 1982), ωB97M-V in SMD hydrates a lone HF 14 kJ/mol (43%) too weakly, and a water 4 kJ/mol (16%) too strongly, which by itself makes the side with HF too high.", "smiles": "F + O[Si](O)(O)N[SiH3] >> N[SiH3] + O[Si](O)(O)F", "free_energy_at_25_C_kJ_per_mol": {"ωB97M-V": -71.6, "PBE0-D3(BJ)": -68.0, "r²SCAN-D4": -76.7, "LC-ωPBE-D3(BJ)": -66.6, "CCSD(T)": -71.5, "ωB97M-V in C-PCM": -73.3}, "energy_without_thermal_terms_by_ωB97M-V_kJ_per_mol": -62.4}, "other_saddles_or_held_points": {"about": "These are the structures' own B3LYP-D4 energies, with no thermal terms, above the reactants' complex. None is on the paths above.", "list": [{"between": ["the products' complex", "intermediate 1"], "is_a_saddle": true, "energy_kJ_per_mol": 88.9, "changing_bonds_ang": ["Si–N 1.94", "N–H 1.24", "O–H 1.28"]}]}, "starts_in_the_search": 9496, "series": ["Si–NHSiH₃, with NH₂ or OH on the centre, in which what changes is the number of OH groups on the centre", "Si–NHSiH₃, with OH or F on the centre, in which what changes is the number of F groups on the centre", "Si(OH)–NHSiH₃, with OH or NHSiH₃ on the centre, in which what changes is the number of NHSiH₃ groups on the centre", "Si(OH)₃ bound to N, in which what changes is the group that leaves", "Si(OH)₃ bound to SiH₃ through a bridge, in which what changes is the bridge", "Si(OH)₃–NHSiH₃ with each etchant"], "structures_ang": {"the separate cluster": ["O 0.000 -0.064 -2.437", "Si -0.489 0.270 -0.905", "O 0.130 1.678 -0.326", "O -2.114 0.338 -1.137", "N 0.019 -0.865 0.258", "Si 0.918 -0.615 1.723", "H 0.947 -0.204 -2.588", "H -0.049 2.507 -0.793", "H -2.675 0.465 -0.358", "H -0.240 -1.836 0.075", "H 2.266 -0.049 1.460", "H 1.068 -1.937 2.377", "H 0.219 0.311 2.650"], "the reactants' complex": ["O -0.735 0.942 0.850", "Si -0.958 0.492 -0.723", "O -0.223 1.651 -1.627", "O -0.352 -0.997 -1.015", "N -2.618 0.398 -1.124", "Si -3.448 -0.799 -2.060", "F 2.180 -1.168 -0.845", "O -0.319 -1.109 2.551", "O 1.864 1.767 1.624", "O 2.458 1.442 -1.124", "O 2.287 -1.013 1.714", "H -0.708 0.207 1.519", "H 0.762 1.693 -1.515", "H 0.649 -1.109 -0.973", "H -3.212 1.134 -0.741", "H -3.572 -2.104 -1.357", "H -2.748 -1.059 -3.343", "H -4.813 -0.290 -2.340", "H -0.360 -0.872 3.489", "H 0.647 -1.156 2.336", "H 0.920 1.649 1.381", "H 2.153 0.845 1.798", "H 2.399 1.703 -0.179", "H 2.445 0.450 -1.082", "H 2.301 -1.136 0.717", "H 3.001 -1.561 2.070"], "saddle 1": ["O -0.413 1.418 -1.053", "Si 0.030 -0.186 -1.227", "O 1.402 -0.685 -0.431", "O 0.780 -0.037 -2.733", "N -1.207 -1.336 -1.546", "Si -2.494 -1.904 -0.546", "F -0.883 -0.286 0.738", "O 0.665 -2.017 1.963", "O 2.610 1.385 1.101", "O 0.175 1.426 2.492", "O 1.723 3.244 -0.840", "H -0.935 1.579 -0.253", "H -0.092 -1.460 1.663", "H 0.274 0.450 -3.398", "H -1.196 -1.709 -2.495", "H -2.076 -2.727 0.617", "H -3.295 -2.808 -1.423", "H -3.427 -0.850 -0.072", "H 0.932 2.696 -1.027", "H 0.382 -2.930 1.804", "H 2.348 0.656 0.501", "H 1.818 1.476 1.679", "H -0.276 0.817 1.856", "H -0.277 2.277 2.388", "H 2.173 2.717 -0.143", "H 1.261 -1.209 0.385"], "intermediate 1": ["O -0.987 1.120 0.196", "Si -0.786 -0.443 0.843", "O 0.333 -0.640 2.110", "O 0.483 -0.742 -0.335", "N -1.753 -1.757 0.249", "Si -1.414 -2.732 -1.130", "F -2.017 -0.069 2.040", "O 1.742 0.957 -2.027", "O 2.595 0.911 1.968", "O -1.026 1.478 -2.575", "O 1.340 2.705 0.215", "H -1.705 1.604 0.629", "H 1.801 1.722 -1.419", "H 1.139 -1.386 -0.035", "H -2.646 -1.921 0.710", "H -2.543 -3.695 -1.267", "H -0.168 -3.536 -1.007", "H -1.325 -1.978 -2.408", "H 0.480 2.228 0.197", "H 1.305 0.280 -1.448", "H 1.801 0.327 2.061", "H 2.766 1.244 2.861", "H -1.151 1.351 -1.609", "H -0.059 1.352 -2.660", "H 1.868 2.177 0.855", "H -0.071 -0.554 2.986"], "saddle 2": ["O -1.198 0.285 -2.709", "Si -1.172 0.315 -1.028", "O -0.687 1.725 -0.274", "O -1.644 -1.024 -0.106", "N 0.570 -0.454 -1.062", "Si 0.693 -2.172 -1.461", "F -2.808 0.893 -0.992", "O 1.814 -0.152 1.118", "O -1.346 1.654 2.480", "O 1.938 2.353 0.375", "O -0.362 -1.003 2.423", "H -2.023 0.627 -3.080", "H 0.270 1.909 -0.128", "H -2.596 -1.048 0.071", "H 1.142 0.084 -1.721", "H -0.362 -2.624 -2.396", "H 0.629 -2.968 -0.216", "H 2.015 -2.399 -2.100", "H 2.613 -0.697 1.087", "H 1.189 -0.319 0.028", "H -1.028 0.732 2.611", "H -1.188 1.796 1.522", "H 1.879 2.945 1.140", "H 2.023 1.427 0.759", "H -0.886 -1.151 1.608", "H 0.523 -0.733 2.051"], "intermediate 2": ["O -1.835 -0.232 -2.002", "Si -1.736 0.254 -0.399", "O -1.172 1.743 -0.004", "O -2.029 -0.857 0.832", "N 0.097 -0.527 -0.478", "Si 0.266 -2.206 -1.087", "F -3.367 0.778 -0.393", "O 1.837 0.298 2.104", "O 1.897 1.359 -1.906", "O 1.321 2.210 0.466", "O -0.237 -1.355 2.938", "H -2.699 -0.070 -2.406", "H -0.186 1.928 0.187", "H -2.937 -0.827 1.169", "H 0.667 0.089 -1.088", "H 0.556 -2.129 -2.533", "H -0.965 -2.975 -0.830", "H 1.405 -2.830 -0.375", "H 2.641 -0.132 1.781", "H 0.538 -0.436 0.447", "H 1.401 1.886 -2.549", "H 1.729 1.804 -1.007", "H 1.511 3.115 0.749", "H 1.680 1.100 1.482", "H 0.516 -0.777 2.675", "H -0.899 -1.213 2.228"], "saddle 3": ["O -0.895 0.553 0.151", "Si -0.477 -0.168 1.545", "O -0.017 -1.789 1.513", "O -0.178 0.741 2.921", "N 1.511 0.188 1.153", "Si 2.071 1.881 1.335", "F -2.070 -0.542 2.042", "O -1.606 -0.083 -3.564", "O 0.932 -2.390 -1.163", "O 0.400 0.174 -1.863", "O -3.185 -0.031 -1.189", "H -0.243 0.426 -0.795", "H -0.747 -2.393 1.718", "H -0.951 0.847 3.494", "H 1.682 -0.145 0.197", "H 2.495 2.076 2.735", "H 0.982 2.801 0.957", "H 3.226 2.082 0.428", "H -1.523 -0.966 -3.952", "H -0.795 0.022 -2.975", "H 0.808 -1.463 -1.501", "H 0.631 -2.328 -0.235", "H 2.061 -0.433 1.757", "H 1.067 0.856 -2.027", "H -2.410 0.174 -0.605", "H -2.771 -0.090 -2.077"], "intermediate 3": ["O 0.963 -0.308 1.709", "Si 1.055 0.326 0.143", "O 2.227 -0.288 -0.891", "O -0.152 1.208 -0.445", "N 0.029 -1.425 -0.349", "Si 0.614 -2.968 0.337", "F 2.075 1.609 0.664", "O -0.905 0.729 -2.939", "O -1.707 -0.583 2.610", "O 0.042 3.818 -0.605", "O -2.602 0.858 0.390", "H 1.450 0.217 2.361", "H 3.027 0.258 -0.917", "H -1.660 0.992 0.044", "H 0.012 -1.447 -1.373", "H 2.083 -2.926 0.471", "H 0.239 -4.071 -0.582", "H -0.041 -3.168 1.644", "H -0.593 0.913 -2.002", "H -0.149 0.953 -3.499", "H -0.752 -0.537 2.391", "H -2.127 -0.106 1.858", "H 0.855 4.072 -0.146", "H 0.007 2.812 -0.520", "H -0.945 -1.258 -0.072", "H -3.044 0.319 -0.282"], "saddle 4": ["O 1.019 -0.324 1.753", "Si 1.234 0.364 0.240", "O 2.287 -0.430 -0.779", "O 0.067 1.248 -0.388", "N -0.102 -1.504 -0.346", "Si 0.345 -3.067 0.327", "F 2.332 1.536 0.753", "O -0.646 0.828 -2.912", "O -1.690 -0.439 2.581", "O 0.288 3.879 -0.477", "O -2.446 1.034 0.326", "H 1.526 0.118 2.452", "H 3.162 -0.016 -0.828", "H -2.879 0.501 -0.357", "H -0.072 -1.466 -1.368", "H -0.194 -3.151 1.700", "H 1.818 -3.199 0.339", "H -0.213 -4.188 -0.476", "H -0.343 0.978 -1.970", "H 0.172 0.758 -3.425", "H -0.732 -0.456 2.372", "H -2.071 0.055 1.820", "H 0.217 2.877 -0.435", "H -0.553 4.168 -0.858", "H -1.043 -1.211 -0.074", "H -1.484 1.107 0.031"], "the products' complex": ["O 2.122 -0.809 0.297", "Si 1.178 0.423 0.815", "O -0.088 0.755 -0.080", "O 2.218 1.660 1.079", "N 0.691 -2.808 -0.955", "Si -0.376 -3.598 0.171", "F 0.653 -0.028 2.304", "O 1.100 4.144 1.106", "O -2.556 0.176 0.776", "O -0.812 3.231 -0.592", "O -0.653 -0.469 -2.371", "H 1.650 -1.576 -0.142", "H 0.231 -2.173 -1.622", "H 1.846 2.578 1.116", "H 1.331 -3.419 -1.467", "H -1.111 -2.542 0.908", "H -1.374 -4.509 -0.454", "H 0.452 -4.391 1.111", "H 0.365 3.941 0.471", "H 1.651 4.803 0.657", "H -1.621 0.369 0.483", "H -2.567 -0.780 0.926", "H -1.717 3.325 -0.262", "H -0.562 2.273 -0.408", "H -1.615 -0.575 -2.355", "H -0.436 -0.002 -1.513"], "saddle 5": ["O -2.384 -0.902 0.432", "Si -0.818 -1.134 -0.123", "O 0.034 -2.561 0.125", "O -0.063 0.130 -0.939", "N -0.188 -0.515 1.575", "Si -1.196 -0.674 3.011", "F -1.407 -1.731 -1.638", "O 2.993 1.997 -0.252", "O 2.421 -0.153 -2.085", "O -1.013 1.085 -3.327", "O 0.593 1.799 1.020", "H -3.072 -1.138 -0.206", "H -0.048 -3.184 -0.612", "H -0.688 0.738 -2.461", "H 0.717 -0.964 1.750", "H -1.843 -2.002 3.119", "H -0.315 -0.498 4.196", "H -2.216 0.397 3.029", "H 2.890 1.292 -0.924", "H 2.125 1.993 0.229", "H 2.356 0.127 -3.010", "H 0.151 0.676 1.415", "H -0.659 1.985 -3.376", "H 1.493 -0.133 -1.751", "H 0.216 0.883 -0.344", "H -0.079 2.485 1.147"]}, "run_times": ["search by a learned potential (OrbMol-v2) plus a model of solvation (26 atoms): 599 s on 32 vCPUs (AMD EPYC).", "convergence of saddles, with the descents to their ends, by B3LYP-D4 in C-PCM water, in PySCF, 6 runs (26 atoms): 462 to 873 s each on 8 vCPUs (AMD EPYC, Intel Xeon).", "relaxation of the lowest candidates by B3LYP-D4 in C-PCM water, in PySCF, 5 runs (26 atoms): 342 to 859 s each on 8 vCPUs (AMD EPYC, Intel Xeon).", "vibrations by B3LYP-D4 in C-PCM water, in PySCF, 10 runs (26 atoms): 556 to 1,399 s each on 16 vCPUs (AMD EPYC, Intel Xeon).", "def2-TZVPD single points in PySCF, in four functionals in SMD water, and in ωB97M-V also in C-PCM and a vacuum, 16 runs (2 to 26 atoms): 11 to 1,087 s each on 4 vCPUs (AMD EPYC, Intel Xeon).", "search by a learned potential (OrbMol-v2) plus a model of solvation, 2 runs (13 atoms): 157 to 417 s each on 16 vCPUs (AMD EPYC).", "relaxation of the lowest candidates by B3LYP-D4 in C-PCM water, in PySCF, 5 runs (2 to 13 atoms): 12 to 172 s each on 4 vCPUs (AMD EPYC).", "vibrations by B3LYP-D4 in C-PCM water, in PySCF, 5 runs (2 to 13 atoms): 7 to 272 s each on 4 vCPUs (AMD EPYC).", "search by a learned potential (OrbMol-v2) plus a model of solvation, 3 runs (2 to 8 atoms): 11 to 142 s each on 4 vCPUs (AMD EPYC)."]}